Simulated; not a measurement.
{"formula": "Sr4Zr3TiO12", "space_group": "P-1", "property": "point defect", "of": {"defect": "Sr vacancy", "site": ["Sr", "2i", 0.0022, 0.4805, 0.7416]}, "method": {"name": "HSE06 supercell at one k-point, with the atoms held where r²SCAN left them after a search in PBEsol, and corrected for its size", "program": "VASP 6.6.1, with our DFT code for the band gap and the permittivities, and pydefect 0.10.1 for the correction", "known_error": "This sort of defect wasn't checked systematically, but donors' levels deeper than 0.1 eV were 0.3 eV from measured ones on average, and anion vacancies' 0.5 eV."}, "notes": ["Only the nearest neighbours are listed, so longer bonds may be left out.", "The remaining notes are on the crystal's structure and ground state.", "In a wide-gap oxide of Ti, V, Nb, Ta, Mo or W, the gap in r²SCAN is typically 0 to 15% below the measured edge of absorption, by our tests."], "caution": "Some of these results are doubtful; see the notes after them.", "structure": {"cell": {"a": 5.736, "b": 5.742, "c": 8.138, "alpha": 89.94, "beta": 89.97, "gamma": 89.94}, "sites": [["Sr", "2i", 0.0022, 0.4805, 0.7416], ["Sr", "2i", 0.4975, 0.9778, 0.7421], ["Zr", "1a", 0, 0, 0], ["Zr", "1b", 0, 0, 0.5], ["Zr", "1e", 0.5, 0.5, 0], ["Ti", "1h", 0.5, 0.5, 0.5], ["O", "2i", 0.0636, 0.9849, 0.2511], ["O", "2i", 0.2023, 0.7017, 0.9663], ["O", "2i", 0.2417, 0.7264, 0.5309], ["O", "2i", 0.2735, 0.241, 0.5287], ["O", "2i", 0.2985, 0.2022, 0.9694], ["O", "2i", 0.4424, 0.4916, 0.2592]], "relaxed_in": "r²SCAN", "starting_structure": "a calculated one from the Materials Project"}, "values": {"host_band_gap_eV": 4.24, "stable_charges": [2, 0, -2], "further_charges_may_be_stable": true, "transition_levels": [{"charges": "+2/0", "above_valence_band_eV": 0.59, "below_conduction_band_eV": 3.65}, {"charges": "0/-2", "above_valence_band_eV": 1.06, "below_conduction_band_eV": 3.18}]}, "ground_state": {"method": "r²SCAN", "program": "our DFT code", "energy_above_hull_meV_per_atom": 14, "magnetic_order": "none"}, "notes_on_the_results": {"notes": ["Charges from +2 to −2 were calculated, in a supercell of 80 atoms whose images lie 11.5 Å apart. There, at one mean-value k-point, away from Γ, VASP relaxed 53 defect structures with PBEsol, and then, with r²SCAN, the best at each charge that the defect held. A relaxation stops, often at its first step in the second functional, once it is predicted to gain under 4 meV more in the first or 8 meV in the second, and that gain is counted. One that runs out of steps may have up to 50 meV left. The size correction (after Kumagai and Oba) uses a static permittivity of 65 to over 200 by axis. Of two sites it is on the one that is lowest at a charge of −2, by 0.05 eV in PBEsol. Its other charges were started only there, and on another site its levels may differ.", "VASP then ran HSE06 on five of the defect's structures and on the perfect cell, with the atoms held. Those are the states that were stable in r²SCAN or might become so, and the hybrid hasn't tested any other charge. The valence-band top is the perfect cell's highest level, moved by r²SCAN's step from its k-point to the true top, and the gap of 4.2 eV is HSE06's by our DFT code.", "As the Fermi level rises through the gap, the defect's charge goes from +2 to 0, then −2. (+2/0) lies 0.59 eV above the valence-band top and 3.65 eV below the conduction-band bottom. It takes more than one electron at once (negative U), and there the charge +1 lies 0.16 eV higher. (0/−2) lies 1.06 eV above the valence-band top and 3.18 eV below the conduction-band bottom. It takes more than one electron at once (negative U), and there the charge −1 lies 0.42 eV higher.", "Counting from the valence-band top, the study from r²SCAN's energies, in the same gap, has (+2/0) at 0.51 eV; (0/−2) at 0.93 eV.", "At a charge of −2, its 8 nearest O (at first 2.51 to 2.98 Å away) move about 0.15 Å outwards. At a charge of 0, one O atom nearby moves 2.2 Å, and then has 1 O at 1.50 Å. At a charge of +2, one O atom nearby moves 2.2 Å, and then has 1 O at 1.50 Å, and 4 atoms have between them formed 2 O–O bonds of 1.51 Å.", "At a charge of +1, HSE06 leaves a force of 1.4 eV/Å, net of any in the perfect cell, on an atom of a localised state that misses being stable by 0.16 eV, so that state might gain up to some tenths of an eV by relaxing.", "At a charge of 0 at least one starting structure didn't settle, or rearranged the whole cell, and is left out. At a charge of 0 or above, the vacancy's holes can bond the anions around it in many ways. So further starting structures brought those anions together, or moved one towards the empty site. The most promising new structures, if any, were also relaxed in r²SCAN, and count where it finds them clearly lower. A still lower one isn't ruled out.", "The study in r²SCAN has these doubts, which the hybrid hasn't tested. With the Fermi level at the valence-band top, Zr on Sr's site and a distant vacancy of Zr together cost 4.0 eV less, so there this vacancy may turn into such a pair.", "In the study in r²SCAN, the last hole at a charge of +2 is bound hardly more deeply, if at all, than one that traps itself in the perfect crystal, which gains 0.68 eV with its self-interaction avoided. So it may belong or pass to the host, and that charge may not be stable. In such a compound of Ti, HSE06's gap may be too wide as well as too narrow, and the levels' depths err with it."]}, "run_times": {"this_property": ["Our DFT code, r²SCAN single point (20 atoms, 36 k-points): 22 s on 4 vCPUs (Intel Xeon Platinum 8488C).", "Our DFT code, HSE06 single point (20 atoms, 24 k-points): 62 s on 16 vCPUs (AMD EPYC).", "Our DFT code, r²SCAN single point with band energies (20 atoms, 64 k-points, bands at 4 k-points): 23 s on 4 vCPUs (Intel Xeon Platinum 8488C).", "Our DFT code, r²SCAN DFPT Γ-point phonons, permittivity and Born charges with their ground state (20 atoms, 36 k-points, further k-points of its own for the field's response): 3.0 min on 4 vCPUs (Intel Xeon 6975P-C).", "Our DFT code, r²SCAN DFPT Γ-point phonons with their ground state (20 atoms, 150 k-points): 2.1 min on 16 vCPUs (AMD EPYC).", "pydefect, finite-size charge corrections, 47 runs: 2 to 6 s each on 4 vCPUs, summing to 2.0 min.", "Its runs, timed or not, include those on the perfect crystal, and the semilocal search for the defect's structures."]}}